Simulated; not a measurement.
{"formula": "MoNi2Pt", "space_group": "Pnma", "property": "electric field gradients and quadrupole couplings", "method": {"name": "r²SCAN", "program": "our DFT code", "known_error": "These runs use's own PAW data, which differ from the ground state's."}, "notes": ["The gradients are for atoms at rest. Vzz is the tensor's principal value of largest size. A coupling is the size of eQVzz/h, for the isotope's tabulated quadrupole moment Q (Stone, IAEA, INDC(NDS)-0833, 2021). A site's number counts its element's sites in the structure's order.", "Spin–orbit coupling is left out, which can move the gradients at and beside Pt. In our tests it moved some heavy elements' by next to nothing, and Bi's in Bi₂Se₃ by over half.", "We haven't compared a gradient at Pt with measurement, so the known error doesn't cover it."], "caution": "Some of these results are doubtful; see the notes after them.", "structure": {"cell": {"a": 9.259, "b": 4.304, "c": 5.149}, "sites": [["Mo", "4c", 0.0743, 0.25, 0.2344], ["Ni", "4c", 0.0782, 0.25, 0.7539], ["Ni", "4c", 0.3343, 0.25, 0.4978], ["Pt", "4c", 0.3299, 0.25, 0.9961]], "relaxed_in": "r²SCAN", "starting_structure": "a guess, made by putting other elements into another crystal's structure, and relaxing or resizing it with learned potentials"}, "values": {"sites": {"Mo": {"Vzz_1e21_V_per_m2": 2.17, "asymmetry": 0.45, "isotope": "95Mo", "quadrupole_coupling_size_MHz": 1.16, "highest_NQR_line_MHz": 0.334}, "Ni1": {"Vzz_1e21_V_per_m2": 1.92, "asymmetry": 0.72, "isotope": "61Ni", "quadrupole_coupling_size_MHz": 7.53, "highest_NQR_line_MHz": 4.08}, "Ni2": {"Vzz_1e21_V_per_m2": -1.04, "asymmetry": 0.51, "isotope": "61Ni", "quadrupole_coupling_size_MHz": 4.06, "highest_NQR_line_MHz": 2.12}, "Pt": {"Vzz_1e21_V_per_m2": -1.19, "asymmetry": 0.14, "Vzz_axis": "along its bonds to Mo and Ni"}}}, "ground_state": {"method": "r²SCAN", "program": "our DFT code", "energy_above_hull_meV_per_atom": 0, "magnetic_order": "none"}, "notes_on_the_results": {"notes": ["At Pt, a coarser mesh of k-points changes the gradient by 15%.", "Among the atoms of Pt, Vzz lies along 2 different directions.", "By Löwdin's projections in our DFT code, Pt's d orbitals hold 8.89 electrons, and dxy + dx²−y² − (dxz + dyz)/2 − dz² is +0.04, with z along the axis of Vzz. These counts move charge from anions to cations, so they compare only between sites with like neighbours, and to about 0.03 electron. A positive imbalance makes Vzz more positive, but uneven p orbitals, which aren't counted, often outweigh it.", "The gradient at Pt is what is left of large parts that cancel.", "The gradient at Ni1 and Ni2 is less sure than the known error says. In our repeats of gradients over 0.3 × 10²¹ V/m² that passed our other checks, our DFT code's and VASP's sizes differed by over a quarter at 17 of 48 sites of Ni, against 4% of the sites of most other elements.", "At Mo, Ni1 and Ni2, a coarser mesh of k-points may change the gradient by up to a quarter, or by 0.04 × 10²¹ V/m² where it is small."]}, "run_times": {"this_property": ["Our DFT code, r²SCAN single point with electric field gradients (16 atoms, 900 k-points): 3.0 min on 4 vCPUs (Intel Xeon).", "Our DFT code, r²SCAN single point with electric field gradients on a coarser k-mesh as a check (16 atoms, 432 k-points): 57 s on 4 vCPUs (Intel Xeon).", "Our DFT code, r²SCAN single point (16 atoms, 432 k-points): 25 s on 16 vCPUs (AMD EPYC).", "Together these used 22 vCPU-minutes."]}}